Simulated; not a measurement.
{"molecule": "FeO", "what": "The cross section and rate for the ionisation of iron monoxide by electrons, with its polarisability, in the gas", "formula": "FeO", "about": "Each species is calculated as one molecule in vacuum, in its lowest form found. Molecules are chosen to fill series, and some have never been made.", "series": ["The ions of MO, in the gas", "The ions of FeOFₙ, in the gas", "The ions of FeOClₙ, in the gas", "The ions of FeOBrₙ, in the gas", "The ions of FeO(OH)ₙ, in the gas"], "method": {"structure": "The lowest form found of the neutral, a quintet, from starts that the learned potential OrbMol-v2 proposed. It was relaxed in ωB97X-D3(BJ), in PySCF.", "cross_section": "The binary-encounter-Bethe (BEB) model of Kim and Rudd (Phys. Rev. A 50, 3954), a formula with no fitted constant, on the binding and kinetic energies of Hartree–Fock orbitals from PySCF 2.15.1. Those are in def2-TZVP. The level with the largest share (100%) of the orbital that ωB97X-D3(BJ)'s ion lacks is moved to ωB97M-V's vertical ionisation energy, as is any that lies above that, and the others keep Hartree–Fock's energies, which are often too deep. The rates depend strongly on those levels, so they're rougher than the peak. It's the total over all the ions that a collision gives, but leaves out excitation followed by autoionisation. Orbitals of like energies are listed together. Atoms beyond Ne have that basis uncontracted, and SBKJC core potentials, after Huo and Kim (Chem. Phys. Lett. 319, 576). Ionisation from those cores is left out.", "on_G₀W₀'s_levels": "The same sum, on ωB97X-D3(BJ)'s orbitals in that basis, with their binding energies from PySCF's G₀W₀ (density-fitted, by analytic continuation), and with no level moved. Each estimates a band of the photoelectron spectrum, without spin–orbit coupling, though beyond about 20 eV a real band often breaks up into satellites. Levels that DFT puts deeper than 40 eV only keep DFT's energies, and are marked so. A level's make-up is Löwdin's, in the free atoms' orbitals. Each spin has levels of its own, which only roughly stand for the ion's multiplets.", "dipole_and_polarisability": "ωB97M-V without its VV10 term, in PySCF, with all electrons in x2c-TZVPPall and diffuse functions. The polarisability is the electronic part alone, from the dipole in small static fields."}, "checks_against_measurements": ["On 1 measured peak cross section of a transition metal's compound, BEB on Hartree–Fock's levels is off by 0.30 Å² (2.0%), but that is too few to judge. BEB on G₀W₀'s levels is off by 9.7%.", "The rates, and the cross sections away from the peak, aren't checked.", "On 23 measured first photoelectron bands of transition metals' compounds (mostly closed shells), G₀W₀ is off by a mean of 0.25 eV (2.6%) and at most 0.7 eV, which passes the limit of 5% that was set beforehand. Their deeper levels aren't checked.", "On 16 measured polarisabilities (of hydrides, halides, three metallocenes and OsO4), ωB97M-V is off by a mean of 0.31 Å³ (3.6%), which passes the limit of 6% that was set beforehand, as do its trends. It had no case like this one, so this counts as unchecked."], "doubts": ["Some of these results are doubtful; see the notes after them."], "vertical_ionisation_energy_eV": {"ωB97M-V": 8.67, "PBE0-D3(BJ)": 8.63, "r²SCAN-D4": 8.7, "B2GP-PLYP-D3(BJ)": 7.88, "CCSD(T)": 8.48}, "Hartree–Fock_orbitals_[binding_eV,kinetic_eV,electrons]": [[8.2, 14.6, 1, "moved to the ionisation energy"], [12.1, 77.6, 2], [12.7, 182.7, 1, "moved to the ionisation energy"], [13.8, 60.9, 2], [16.6, 193.3, 1], [17.1, 74.1, 1], [18.0, 192.0, 2], [19.4, 182.8, 2], [31.7, 83.1, 1], [34.8, 85.1, 1], [69.1, 102.3, 3], [80.5, 105.0, 2], [82.6, 105.3, 1], [110.4, 55.7, 1], [120.8, 56.8, 1], [558.8, 794.5, 2]], "BEB_cross_section_Å²": {"10 eV": 0.223, "12 eV": 0.548, "15 eV": 1.13, "20 eV": 2.06, "30 eV": 3.35, "50 eV": 4.44, "70 eV": 4.75, "100 eV": 4.79, "200 eV": 4.19, "500 eV": 2.75, "1000 eV": 1.77}, "its_peak": {"eV": 88, "Å²": 4.81}, "BEB_rate_coefficient_for_Maxwellian_electrons_m³_per_s": {"kT = 2 eV": {"with_the_methods'_highest_and_lowest_ionisation_energies": [2.6e-16, 3.8e-16]}, "kT = 3 eV": {"with_the_methods'_highest_and_lowest_ionisation_energies": [2.1e-15]}, "kT = 5 eV": {"with_the_methods'_highest_and_lowest_ionisation_energies": [8.3e-15, 9.8e-15]}, "kT = 10 eV": {"with_the_methods'_highest_and_lowest_ionisation_energies": [4e-14]}}, "on_G₀W₀'s_levels": {"G₀W₀_levels_[binding_eV,kinetic_eV,electrons,make-up]": [[8.5, 180.7, 1, "100% Fe 3d"], [9.1, 60.4, 1, "44% Fe 4s, 37% O 2p"], [9.1, 101.2, 2, "75% O 2p, 21% Fe 3d"], [10.1, 73.4, 2, "75% O 2p, 24% Fe 3d"], [10.8, 187.5, 1, "100% Fe 3d"], [11.1, 87.0, 1, "72% O 2p, 20% Fe 3d"], [11.8, 191.4, 1, "100% Fe 3d"], [12.9, 150.2, 3, "72% Fe 3d, 25% O 2p"], [25.8, 83.9, 1, "88% O 2s"], [26.7, 84.9, 1, "88% O 2s"], [61.3, 102.2, 3, "99% Fe 3p", "DFT's"], [65.4, 103.9, 2, "100% Fe 3p", "DFT's"], [66.8, 104.0, 1, "99% Fe 3p", "DFT's"], [96.7, 55.5, 1, "99% Fe 3s", "DFT's"], [101.0, 56.2, 1, "99% Fe 3s", "DFT's"], [521.2, 793.9, 2, "100% O 1s", "DFT's"]], "BEB_cross_section_Å²": {"10 eV": 0.151, "12 eV": 0.646, "15 eV": 1.52, "20 eV": 2.75, "30 eV": 4.32, "50 eV": 5.74, "70 eV": 6.22, "100 eV": 6.36, "200 eV": 5.64, "500 eV": 3.73, "1000 eV": 2.38}, "its_peak": {"eV": 94, "Å²": 6.36}, "BEB_rate_coefficient_for_Maxwellian_electrons_m³_per_s": {"kT = 2 eV": 3e-16, "kT = 3 eV": 2e-15, "kT = 5 eV": 1.1e-14, "kT = 10 eV": 4.7e-14}, "agreement": "Its first level, at 8.46 eV, is 2% below ωB97M-V's vertical ionisation energy. Its peak is 32% above that on Hartree–Fock's levels, and its rate at kT = 3 eV is 23% above theirs."}, "in_ωB97M-V": {"dipole_moment_D": 5.71, "mean_polarisability_Å³": 5.92}, "atoms_in_ωB97X-D3(BJ)_Å": "Fe 0.000 0.000 0.000; O -1.203 0.418 0.962", "notes_on_the_results": {"doubts": ["Hartree–Fock's electronic state is only partly like DFT's, so the sum on its levels is rougher than usual.", "The double hybrid lies 0.75 eV outside the other functionals' range for the vertical ionisation energy. Either side may be wrong, as where one determinant describes a species badly."]}, "run_times": ["ωB97X-D3(BJ) relaxations of a neutral species, with its vibrations, and its single points in four functionals and with spin–orbit coupling, and its ions at that structure, its Hartree–Fock orbitals and its dipole in small fields, in PySCF (2 atoms): 198 s on 4 vCPUs (AMD EPYC).", "ωB97X-D3(BJ) single points of a neutral and its cation, with the neutral's Hartree–Fock orbitals and G0W0 levels, in PySCF (2 atoms): 18 s on 4 vCPUs (AMD EPYC)."]}